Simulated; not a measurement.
{"material": "amorphous Si₂₇Se₇₃", "family": "selector and phase-change alloys", "design": {"base": "Se", "second": "Si", "second_percent": 27, "third": null, "third_percent": 0, "fourth": null, "fourth_percent": 0}, "nominal_atomic_percent": {"Se": 73.0, "Si": 27.0}, "method": "A learned potential (a NEP) cooled 6 melts of about 100 atoms (starting temperature 1200 K) at 0.7 K/ps, under 0.3 GPa, and another, PET-MAD, annealed them. r²SCAN+rVV10 then relaxed each glass's atoms and volume at 0 K. The melts were cooled under a load, which was chosen to bring six trial glasses near their measured densities. So fast a quench leaves more disorder than a real glass has, and the composition may really crystallise or unmix. VASP then calculated the cells in r²SCAN+rVV10 at one k-point, without spin. A cell counts as relaxed if no force is over 0.15 eV/Å. A learned potential proposes how the ions follow a strain or a field, and directions in which it slides are pinned. That can leave one cell's modulus a fifth too high. The moduli are Voigt's averages, an upper bound. Neighbours are counted within 0.4 Å of the sum of their covalent radii but not across four-membered rings, and their means are over the atoms. The mean bond length averages each kind of bond's median. The formation energy is from the elements' crystals and molecules, whose runs had their own cutoff and k-meshes, with no correction. The electrons' responses are plain r²SCAN's. The spectrum is of independent electrons on a finer mesh, with the empty bands raised by HSE06's shift. Tauc's line is fitted where α is 100,000 to 400,000 per cm. The index is at 1550 nm, from that spectrum alone. The index leaves out the defects' absorption, below the Tauc gap or under 0.25 eV in r²SCAN. A nearly gapless cell's index can be a fifth from the others'.", "check_against_measurements": {"summary": "Against measurements on chalcogenide films and glasses, this method's mean error, and its root-mean-square error in a change, were: density 3% low and 4% (32 cases, and 1 with no value); Young's modulus 14% low and 20% (32 cases); index 7% high and 11% (18 cases); dielectric constant κ 4% high and 24% (8 cases, and 2 with no value); Tauc gap 22% low and 29% (27 cases). Over amorphous materials of all sorts, they were 1% high and 2% for 50 bond lengths, and 1% high and 13% for 53 coordination numbers. Between like materials the Tauc gap did no better than predicting no change. There were too few cases to judge dielectric constant κ. No formation energy or thermal conductivity was compared.", "properties": {"density": {"bar": "met", "least_change_taken_as_resolved": "10%"}, "Young's modulus": {"bar": "missed, with an error in a change of 20%, against a bar of 13% and 44% for predicting no change", "least_change_taken_as_resolved": "22%"}, "refractive index": {"bar": "missed, with an error in a change of 11%, against a bar of 3.5% and 22% for predicting no change", "least_change_taken_as_resolved": "13%"}, "mean bond length": {"bar": "missed, with an error in a change of 2.7% among films, against a bar of 2% and 22% for predicting no change", "least_change_taken_as_resolved": "4%"}, "mean coordination number": {"bar": "missed, with an error in a change of 13% (15% among films), against a bar of 10% and 69% for predicting no change", "least_change_taken_as_resolved": "17%"}}, "failed": {"Tauc gap, between like materials": "an error in a change of 29%, against a bar of 9% and 24% for predicting no change"}}, "remarks": ["Tauc's line is fitted to the cells' mean r²SCAN spectrum of independent electrons, raised by that much, where α is 100,000 to 400,000 cm⁻¹."], "density_g_per_cm3": {"mean": 3.401, "standard_error": 0.026, "cells": 6}, "youngs_modulus_gpa": {"mean": 10.558, "standard_error": 0.599, "cells": 6}, "refractive_index": {"mean": 2.149, "standard_error": 0.016, "cells": 4}, "static_dielectric_constant": {"mean": 6.041, "standard_error": 0.297, "cells": 4}, "tauc_gap_ev": {"mean": 2.072, "standard_error": 0.108, "cells": 4}, "mean_coordination": {"mean": 2.543, "standard_error": 0.003, "cells": 6}, "mean_bond_length_angstrom": {"mean": 2.3, "standard_error": 0.001, "cells": 6}, "formation_energy_ev_per_atom": {"mean": -0.32, "standard_error": 0.003, "cells": 6}, "reuss_lower_bound_on_youngs_modulus_gpa": 8.42, "neighbours": {"Se": {"Se": {"number": 0.53, "median_distance_angstrom": 2.37}, "Si": {"number": 1.475, "median_distance_angstrom": 2.288}}, "Si": {"Se": {"number": 3.988, "median_distance_angstrom": 2.288}}}, "spectrum": {"note": "Near and below the gap it includes the defect states that so fast a quench leaves.", "photon_energy_ev": [1.1, 1.6, 2.1, 2.6, 3.1, 3.6, 4.1, 4.6, 5.1], "epsilon_2": [0.0, 0.019, 0.045, 0.419, 1.373, 2.408, 3.193, 3.894, 4.469]}, "notes_on_the_results": {"remarks": ["HSE06's highest filled and lowest empty levels at Γ, which may be a defect's, lie 1.37, 2.40, 2.34, 2.44 eV apart in the cells. It puts the six levels on each side of the gap 0.69 eV further apart, on average, than r²SCAN does.", "The cells' own indices are 2.173, 2.116, 2.126, 2.181, and those cells' mean density is 3.425 g/cm³."]}, "run_times": ["melt and quench on a learned NEP in LAMMPS, and an anneal on PET-MAD-S 1.6, 6 runs (100 atoms): 816 to 868 s each on 4 vCPUs (AMD EPYC).", "r²SCAN+rVV10 relaxation in VASP, 6 runs (100 atoms): 466 to 1,747 s each on 16 vCPUs (AMD EPYC).", "r²SCAN response to a field in VASP, 4 runs (100 atoms): 1,886 to 2,504 s each on 16 vCPUs (AMD EPYC).", "r²SCAN+rVV10 force constants in VASP, 4 runs (100 atoms): 440 to 682 s each on 16 vCPUs (AMD EPYC, Intel Xeon).", "r²SCAN+rVV10 elastic constants in VASP, 6 runs (100 atoms): 993 to 2,201 s each on 16 vCPUs (AMD EPYC, Intel Xeon).", "HSE06 levels in VASP, 4 runs (100 atoms): 145 to 238 s each on 16 vCPUs (AMD EPYC, Intel Xeon).", "r²SCAN optical spectrum in VASP, 4 runs (100 atoms): 355 to 751 s each on 16 vCPUs (AMD EPYC, Intel Xeon)."]}